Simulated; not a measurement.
{"formula": "RbIrPoO6", "space_group": "P312", "property": "a calculation that gave no result", "of": {"calculation": "magnetocrystalline anisotropy", "settings": {"functional": "r2SCAN", "self-consistent": false}}, "method": {"name": "magnetocrystalline anisotropy, for the crystal as relaxed in r²SCAN", "program": "dft"}, "notes": ["The remaining notes are on the crystal's structure and ground state.", "Nearly all the compounds of Po from which the hull is built are copies of like elements' compounds, so a missing competing phase is likelier than usual.", "The ground state's two gaps alone don't show whether spin–orbit coupling has inverted the bands.", "Without spin–orbit coupling, the gap in r²SCAN of a compound of Pb, Bi or Po can be far wider than the real one, as it is in PbTe and Bi₂Te₃.", "With spin–orbit coupling a gap in r²SCAN is usually too narrow, unless the bands are inverted, so it needn't be nearer the real one than the gap without.", "The magnetic orders were compared without spin–orbit coupling, which is strong on Ir, and can change which is lowest.", "r²SCAN can choose the wrong magnetic order, or give one to a crystal that really has none."], "caution": "The crystal's structure or ground state is in some doubt; see the notes after the results.", "structure": {"cell": {"a": 5.43, "c": 6.289}, "sites": [["Rb", "1a", 0, 0, 0], ["Ir", "1d", "1/3", "2/3", 0.5], ["Po", "1f", "2/3", "1/3", 0.5], ["O", "6l", 0.0286, 0.3889, 0.6745]], "relaxed_in": "r²SCAN", "starting_structure": "a guess, made by putting other elements into another crystal's structure, with its cell estimated from like compounds, by learned potentials and a fit to DFT's volumes"}, "ground_state": {"method": "r²SCAN", "program": "dft", "energy_above_hull_meV_per_atom": 36, "magnetic_order": "antiferromagnetic", "kind_of_order_is_decided_in_this_method": false}, "notes_on_the_results": {"notes": ["The anisotropy is not settled, since the spins' response to spin–orbit coupling could not be solved in second variation. Self-consistent runs, which don't need that response, weren't made.", "The remaining notes are on the crystal's structure and ground state.", "The magnetic order is undecided, since the lowest states are too close to rank with confidence.", "By the formula's charges, its Ir has four 5d electrons, and in an octahedron spin–orbit coupling usually leaves such an ion with no moment (J = 0). So the real crystal may well have no moments on Ir, and no order of them. In our tests K₂OsBr₆ and Ba₂YIrO₆ kept their moments even with the coupling, though both are really non-magnetic (Warzanowski et al., doi:10.1103/PhysRevB.108.125120, 2023; and Hammerath et al., arXiv:1707.06027, 2017)."]}, "run_times": {"this_calculation": ["r²SCAN single point with force-theorem magnetic anisotropy, stopped by an error (18 atoms, 75 k-points, spin-polarised): 60 s on 16 vCPUs (Intel Xeon).", "r²SCAN single point (18 atoms, 75 k-points, spin-polarised): 45 s on 4 vCPUs (Intel Xeon).", "pymatgen, Ewald sums of magnetic dipoles: 2 s on 4 vCPUs (Intel Xeon).", "Together these used 19 vCPU-minutes."]}}